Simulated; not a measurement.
{"formula": "W2IrPt", "space_group": "Pmm2", "property": "orbital make-up of the electronic states", "method": {"name": "r²SCAN, with Löwdin's projections of the states", "program": "our DFT code", "known_error": "In our tests on 61 crystals, our DFT code and VASP agreed within 0.05 eV on a centre and 1 point on a share nine times in ten, but another choice of orbitals often changes a share by 10 to 60% of itself, and typically moves a centre by 0.1 eV, or by 0.3 for an early metal's d and 0.7 for a metal's p."}, "notes": ["Our DFT code projects the states on free atoms' orbitals, made orthogonal by Löwdin's method, and our own script averages over energy, so counts and shares are approximate.", "A shell's centre is the mean energy of the middle 80% of its filled states, over all its element's atoms, and its marks are the means around their 10% and 90% points. Its count includes its share of the bonds, so a formally empty shell has one too.", "Energies are from the Fermi level, and states are counted down to −12 eV, or −17 for W 5d. A shell may have gaps between its marks, so its centre is a mean and needn't be a level. Weight in a distant band can pull a mark far out, and the centre too.", "Densities of states are of both spins, and are converged to about 5%, except beside narrow peaks and in dips. Those at the Fermi level are averaged over about 0.1 eV, so beside a steep edge they take in its tail.", "The rest of the states lies in shells that aren't named, such as most elements' outer s, or in no orbital, as between the atoms. Most metals' empty p shells aren't projected on, so their neighbours' counts and shares take in part of that weight.", "These states are calculated without spin–orbit coupling, which would split Ir 5d, Pt 5d and W 5d."], "structure": {"cell": {"a": 2.755, "b": 4.464, "c": 4.89}, "sites": [["W", "1a", 0, 0, 0], ["W", "1b", 0, 0.5, 0.3366], ["Ir", "1c", 0.5, 0, 0.497], ["Pt", "1d", 0.5, 0.5, 0.8382]], "relaxed_in": "r²SCAN", "starting_structure": "a calculated one from the Alexandria database"}, "values": {"filled_shells": {"W 5d": {"electrons_per_atom": 5.0, "centre_eV": -3.06, "lower_mark_eV": -6.5, "upper_mark_eV": -0.7}, "Ir 5d": {"electrons_per_atom": 7.8, "centre_eV": -3.61, "lower_mark_eV": -6.2, "upper_mark_eV": -1.2}, "Pt 5d": {"electrons_per_atom": 8.7, "centre_eV": -4.76, "lower_mark_eV": -6.8, "upper_mark_eV": -2.1}}, "states_at_the_fermi_level_per_eV_per_atom": 0.44, "mean_states_per_eV_per_atom_in_ranges_from_the_fermi_level": {"−1.5 to 0 eV": 0.83, "−0.3 to 0 eV": 0.47, "0 to 0.3 eV": 0.43, "0 to 1.5 eV": 0.53}, "shares_at_the_fermi_level_percent": {"W 5d": 58, "Ir 5d": 17, "Pt 5d": 13, "the rest": 11}, "states_at_the_fermi_level_per_eV_per_atom_of_its_element": {"W 5d": 0.52, "Ir 5d": 0.3, "Pt 5d": 0.23}}, "ground_state": {"method": "r²SCAN", "program": "our DFT code", "energy_above_hull_meV_per_atom": 0, "magnetic_order": "none"}, "notes_on_the_results": {"notes": ["Within 1.5 eV of the Fermi level the density of states, per eV and atom and averaged over about 0.1 eV, is highest (1.08) at −1.40 eV. Within 1.5 eV of the Fermi level it is lowest (0.42) at +1.05 eV."]}, "run_times": {"this_property": ["Our DFT code, r²SCAN single point with density of states (4 atoms, 728 k-points, 5,040-point k-mesh for the density of states): 68 s on 4 vCPUs (AMD EPYC)."]}}